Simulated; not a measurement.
{"formula": "ScNiRuZn", "space_group": "Pmmm", "property": "plasma frequency and Fermi velocity", "method": {"name": "r²SCAN", "program": "The DFT code and BoltzTraP2 26.3.1", "known_error": "In our tests on 28 metals, its plasma frequencies missed the measured ones by 13% in the median and were mostly too high, most of all in the magnets Fe and FeSn, at 1.7 and 2.6 times the measured."}, "notes": ["BoltzTraP2 interpolated the bands from 540 irreducible k-points. The sums over the Fermi surface are at 300 K, without spin–orbit coupling. The plasma frequency is Drude's, unscreened. All electrons are taken to have one mean free path λ, which isn't calculated. Correlations that make electrons heavier are left out."], "structure": {"cell": {"a": 3.278, "b": 4.116, "c": 4.15}, "sites": [["Sc", "1a", 0, 0, 0], ["Ni", "1d", 0.5, 0, 0.5], ["Ru", "1f", 0.5, 0.5, 0], ["Zn", "1g", 0, 0.5, 0.5]], "relaxed_in": "r²SCAN", "starting_structure": "a calculated one from the Alexandria database"}, "values": {"plasma_frequency_eV": 4.45, "rms_fermi_velocity_1e5_m_per_s": 4.95, "resistivity_times_mean_free_path_1e-16_ohm_m2": 12.8, "lowest_plasma_frequency_eV": 3.72, "highest_plasma_frequency_eV": 4.95, "resistivity_times_mean_free_path_along_best_axis_1e-16_ohm_m2": 10.0, "resistivity_times_mean_free_path_along_worst_axis_1e-16_ohm_m2": 19.2}, "ground_state": {"method": "r²SCAN", "program": "dft", "energy_above_hull_meV_per_atom": 36, "magnetic_order": "none"}, "notes_on_the_results": {"notes": ["The plasma frequency is 4.95 eV along c, 4.59 along b and 3.72 along a, with a root mean square of 4.45. On their own k-mesh, these sums have 0.43 states per eV and atom at the Fermi level.", "The resistivity times λ is 10.0 × 10⁻¹⁶ Ω m² along c, 12.1 along b and 19.2 along a, with a harmonic mean of 12.8."]}, "run_times": {"this_property": ["r²SCAN single point with band energies, 3 runs (4 atoms, 756 k-points): from 11 s (bands at 225 k-points) to 13 s (bands at 320 k-points) on 4 vCPUs (AMD EPYC), summing to 37 s.", "BoltzTraP2, band interpolation and Boltzmann transport, 2 runs (4 atoms, 4 bands): 7 s (225 irreducible k-points) and 10 s (540 irreducible k-points) on 4 vCPUs (AMD EPYC).", "Together these used 3.6 vCPU-minutes."]}}